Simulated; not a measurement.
{"formula": "Sb2(SO4)3", "space_group": "R-3", "property": "lattice thermal conductivity", "of": {"temperature_K": 600}, "method": {"name": "the phonons' Boltzmann equation by relaxation times, with three-phonon and isotope scattering, and wave-like tunnelling between branches, on forces from r²SCAN", "program": "The DFT code and phono3py 4.13, with our own scripts for the force constants", "known_error": "In our tests near 300 K, some in PBEsol, crystals that were too anharmonic for this method or had imaginary modes came out at 0.3 to 4 times the measured value."}, "notes": ["The crystal is taken as perfectly ordered, and any mixing of its elements on one kind of site, as in a solid solution, would usually lower the conductivity, and greatly if their masses differ widely.", "An element's sites are numbered in the order in which the structure lists them.", "Wavevectors q are in the reciprocal axes of the conventional cell.", "The values leave out spin–orbit coupling.", "The remaining notes are on the crystal's structure and ground state.", "The gap in r²SCAN is typically 20 to 30% too narrow, by our tests.", "With spin–orbit coupling a gap in r²SCAN is usually too narrow, so it needn't be nearer the real one than the gap without."], "caution": "Some of these results are doubtful; see the notes after them.", "values": {"conductivity_W_per_m_K": null}, "structure": {"cell": {"a": 9.461, "c": 20.737}, "sites": [["Sb", "6c", 0, 0, 0.1295], ["Sb", "6c", 0, 0, 0.3618], ["S", "18f", -0.0092, 0.251, 0.7496], ["O", "18f", -0.0081, 0.8162, 0.187], ["O", "18f", 0.0109, 0.2496, 0.0857], ["O", "18f", 0.0355, 0.5137, 0.0687], ["O", "18f", 0.0713, 0.1968, 0.6996]], "relaxed_in": "r²SCAN", "starting_structure": "a calculated one from the Materials Project"}, "ground_state": {"method": "r²SCAN", "program": "dft", "energy_above_hull_meV_per_atom": 21, "magnetic_order": "none"}, "notes_on_the_results": {"notes": ["The conductivity isn't settled, since the fitted force constants give imaginary phonons, among them one of 11i cm⁻¹ at q = (5/12, −1/6, 1/12) (in the Brillouin zone of R-3), with 44% of its kinetic energy on O (15% on O2 and 10% on O3), 37% on Sb (21% on Sb1 and 16% on Sb2) and 19% on S, which may be the fit's error or a real instability.", "With the imaginary modes simply left out, phono3py gives 1.7 W/(m K) at 600 K, as a mean over directions, with principal values from 1.6 to 1.8. That is by relaxation times and tunnelling, and without four-phonon scattering. It may be far off, and counts as no value. In our test in DFT, five real crystals with modes of up to 110i cm⁻¹ came out at 0.3 to 1.9 times their measured conductivities.", "Its harmonic spectrum, by frozen waves, leaves it unsettled whether any mode is imaginary. The lowest came out at 13i cm⁻¹ at q = (1/2, 0, 1/2).", "The remaining notes are on the crystal's structure and ground state.", "The crystal's relaxation moved far from the starting structure.", "The crystal lies 21 meV per atom above another structure of this formula, one from OQMD in space group P2_1/c."]}, "run_times": {"this_property": ["Drawing of randomly displaced supercells: 4 s on 4 vCPUs (AMD EPYC).", "r²SCAN single point, 52 runs: from 9 s (102 atoms, 2 k-points) to 48 s (136 atoms, 2×2×2 k-mesh) on 16 vCPUs, summing to 17 min.", "r²SCAN DFPT permittivity and Born charges with their ground state (34 atoms, 3×3×3 k-mesh, further k-points of its own for the field's response): 4 s on one H100 GPU.", "phono3py, harmonic phonons, after a fit of force constants to given forces (34 atoms, 225 q-points): 3.0 min on 16 vCPUs (Intel Xeon).", "phono3py, phonon Boltzmann transport by relaxation times with three-phonon scattering, after a fit of force constants to given forces (34 atoms, 225 q-points): 7.8 min on 16 vCPUs (Intel Xeon).", "Together these used 7.5 vCPU-hours and 4 s of an H100."]}}